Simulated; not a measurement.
{"formula": "Sc2Ir5Si3", "space_group": "Cmc2_1", "property": "relaxed structure and formation energy", "method": {"name": "r²SCAN", "program": "our DFT code", "known_error": "On alloys and other crystals with few anions or none in our tests, it missed measured formation enthalpies by 0.05 eV per atom and volumes by 1.5% on average. Its competing phases and elements may have used any of our builds. Put on one zero, their energies agreed within 0.13 meV per atom in nine of ten, but about one magnetic run in fifty ended in another state."}, "notes": ["A learned potential took the relaxation's first steps, and DFT finished it. No distortion of lower symmetry was looked for, except any that an order of spins or orbitals brings, so the crystal may be unstable against one.", "The values with spin–orbit coupling rest on a further run, with no atom moved. All the others leave it out. In our tests on six compounds, our DFT code and VASP differed by 0.01 eV per atom on average in the coupling's effect on the formation energy.", "The hull is built from a list of measured and predicted phases of these elements, in the same method. Most of those were relaxed by a learned potential and then loosely by DFT, which in a few left the potential's cell as it was.", "In our tests the cohesive energies of 22 transition metals missed by 0.4 eV per atom on average, and a compound carries its elements' errors in proportion.", "The states at the Fermi level are averaged over about 0.1 eV.", "A label such as Sc1 counts that element's sites, in the structure's order.", "The formation energy is relative to hcp Sc (ferromagnetic in r²SCAN, unlike the real metal; the moments lower that metal by about 40 meV per Sc atom), fcc Ir and diamond Si.", "Our list of phases has no other structure of this formula, so none was compared."], "structure": {"cell": {"a": 3.954, "b": 23.232, "c": 6.483}, "sites": [["Sc", "4a", 0, 0.0215, 0], ["Sc", "4a", 0, 0.3255, 0.0201], ["Ir", "4a", 0, 0.0976, 0.3521], ["Ir", "4a", 0, 0.2074, 0.2378], ["Ir", "4a", 0, 0.2068, 0.8264], ["Ir", "4a", 0, 0.3696, 0.5388], ["Ir", "4a", 0, 0.4443, 0.1602], ["Si", "4a", 0, 0.1099, 0.7366], ["Si", "4a", 0, 0.2669, 0.531], ["Si", "4a", 0, 0.4571, 0.7905]], "relaxed_in": "r²SCAN", "before_relaxation": {"source": "a calculated one from the Alexandria database", "space_group": "Cmc2_1", "cell": {"a": 3.973, "b": 23.449, "c": 6.507}, "sites": [["Sc", "4a", 0, 0.0214, 0], ["Sc", "4a", 0, 0.3256, 0.0219], ["Ir", "4a", 0, 0.0976, 0.3534], ["Ir", "4a", 0, 0.2069, 0.2394], ["Ir", "4a", 0, 0.207, 0.827], ["Ir", "4a", 0, 0.3701, 0.5375], ["Ir", "4a", 0, 0.4445, 0.1614], ["Si", "4a", 0, 0.1099, 0.7396], ["Si", "4a", 0, 0.2671, 0.5319], ["Si", "4a", 0, 0.4573, 0.7901]]}}, "values": {"formation_energy_eV_per_atom": -0.972, "energy_above_hull_meV_per_atom": 61, "cohesive_energy_eV_per_atom": 6.74, "band_gap_eV": 0.0, "states_at_fermi_level_per_eV_per_atom": 0.2, "unenhanced_sommerfeld_coefficient_mJ_per_K2_per_mol_of_atoms": 0.48, "density_g_per_cm3": 12.66, "volume_Å3_per_atom": 14.89, "magnetic_order": "none", "formation_energy_with_spin_orbit_eV_per_atom": -0.953, "band_gap_with_spin_orbit_eV": 0.0, "states_at_fermi_level_with_spin_orbit_per_eV_per_atom": 0.22, "dimensions_of_bonding": 3, "is_polar": true, "nearest_neighbours_Å": {"Ir–Si": 2.33, "Sc–Si": 2.67, "Sc–Ir": 2.8}, "neighbours": {"Sc1": "5 Si (1 at 2.67, 2 at 2.78 and 2 at 2.83 Å), 8 Ir at 2.86 to 3.22 Å and 2 Sc at 3.39 Å", "Sc2": "10 Ir at 2.80 to 3.28 Å and 4 Si (2 at 2.85 and 2 at 2.92 Å)", "Ir1": "3 Si (2 at 2.38 and 1 at 2.51 Å), 5 Ir (1 at 2.66, 2 at 2.94 and 2 at 2.97 Å) and 4 Sc (2 at 2.88, 1 at 2.89 and 1 at 2.93 Å) [distorted cuboctahedron]", "Ir2": "3 Si (1 at 2.35 and 2 at 2.46 Å), 6 Ir at 2.66 to 2.96 Å and 3 Sc (2 at 2.80 and 1 at 3.09 Å)", "Ir3": "4 Si (1 at 2.33, 1 at 2.37 and 2 at 2.46 Å), 5 Ir (1 at 2.67, 2 at 2.87 and 2 at 2.99 Å) and 3 Sc (2 at 2.90 and 1 at 3.03 Å)", "Ir4": "4 Si (1 at 2.39, 1 at 2.61 and 2 at 2.82 Å), 7 Ir at 2.94 to 3.01 Å and 3 Sc (2 at 3.22 and 1 at 3.28 Å)", "Ir5": "4 Si (2 at 2.40, 1 at 2.42 and 1 at 2.44 Å), 5 Sc (2 at 2.86, 1 at 2.91 and 2 at 3.06 Å) and 3 Ir (2 at 2.97 and 1 at 3.01 Å) [distorted cuboctahedron]", "Si1": "6 Ir (4 at 2.33 to 2.51 and 2 at 2.82 Å) and 3 Sc (1 at 2.67 and 2 at 2.85 Å)", "Si2": "7 Ir at 2.35 to 2.46 Å and 2 Sc at 2.92 Å", "Si3": "5 Ir at 2.38 to 2.61 Å and 4 Sc (2 at 2.78 and 2 at 2.83 Å)"}, "shortest_distances_of_other_pairs_Å": {"Si–Si": 3.81}, "lowest_mixture_of_other_formulas": [{"formula": "Sc3Ir7Si4", "space_group": "C2/m", "share_of_atoms": 0.727, "formation_energy_eV_per_atom": -1.044, "structure_is_by_analogy": true}, {"formula": "Sc5Ir19Si12", "space_group": "P-62m", "share_of_atoms": 0.208, "formation_energy_eV_per_atom": -0.964, "structure_is_by_analogy": true}, {"formula": "Sc4Ir7Si6", "space_group": "Im-3m", "share_of_atoms": 0.065, "formation_energy_eV_per_atom": -1.129, "structure_is_from": "the Materials Project"}], "energy_above_that_mixture_meV_per_atom": 61}, "notes_on_the_results": {"notes": ["The relaxed crystal is itself among the listed phases, one from Alexandria.", "No lower state came from starting with parallel spins.", "Its electrons could fill whole bands, but these overlap the next by at least 1.66 eV."]}, "run_times": {"relaxation_and_ground_state": ["The learned potential PET-MAD, first guess at the structure, which DFT may not use (20 atoms): 21 s on 4 vCPUs (AMD EPYC).", "Our DFT code, r²SCAN single point, 2 runs (20 atoms): 22 s (120 k-points, light settings) and 57 s (36 k-points, spin-polarised) on 4 vCPUs.", "Our DFT code, r²SCAN single point, 3 runs (20 atoms): from 21 s (120 k-points, spin-polarised, light settings) to 38 s (360 k-points) on 16 vCPUs (Intel Xeon), summing to 84 s.", "Our DFT code, r²SCAN relaxation (20 atoms, 120 k-points, 6 steps): 28 s on 16 vCPUs (Intel Xeon).", "Our DFT code, r²SCAN single point with band energies (20 atoms, 144 k-points, bands at 174 k-points): 79 s on 16 vCPUs (Intel Xeon).", "Our DFT code, r²SCAN single point with density of states (20 atoms, 100 k-points, 800-point k-mesh for the density of states): 48 s on 16 vCPUs (Intel Xeon).", "Our DFT code, r²SCAN+SOC single point with density of states (20 atoms, 100 k-points, 800-point k-mesh for the density of states): 73 s on 16 vCPUs (AMD EPYC).", "Together these used 90 vCPU-minutes."]}}